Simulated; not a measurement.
{"property": "formation energy and charge levels of a defect in a 2D semiconductor or insulator", "host": "monolayer MoS₂ (2H)", "formula": "MoS2", "defect": "an interstitial of Cr inside the layer", "symbol": "Cr_i", "series": ["Interstitials in monolayer MoS₂, with what is put in changing", "Monolayers with Cr as an interstitial, with the host changing"], "method": "Plane-wave PAW DFT in our DFT code, on a free-standing monolayer that repeats only in its plane, with no symmetry and no vibrations. r²SCAN+rVV10 made 101 rough relaxations in a cell of 48 sites at one k-point, from different sites, remade bonds, random moves and net spins, and from the lowest neutral shapes among 120 relaxations in the learned potential PET-MAD and in another. r²SCAN+rVV10 relaxed the lowest few at each charge in the main cell of 108 sites at Γ, and HSE06, which has no dispersion here, relaxed the lowest few of those, and each charge's shape at the next. r²SCAN+rVV10 also tried HSE06's lowest. rev-vdW-DF2 relaxed only r²SCAN+rVV10's lowest, or failing that HSE06's. Each of these three functionals has its own lattice, which is held. Forces were brought under 0.025 eV/Å. The charges from −2 to +2 were tried. The screened hybrid is a single point on HSE06's structure. It is r²SCAN with a share of exact exchange that follows the sheet's calculated screening, from 6% at short range to 100% at long range. Spin–orbit coupling is only in the values that name it, which are single points with any moment along the normal. Each listed charge's lowest state in the main cell was tested by our DFT code's search for lower electronic states. A charged cell is corrected to a lone defect by our own form of the dielectric-slab correction (after Komsa and others, Phys. Rev. X 4, 031044), with r²SCAN+rVV10's static polarisabilities and the far atoms' potentials.", "lab_check_and_known_error": "This kind missed its lab check for levels, sites and ionisation energies, and passed it for the type of doping. The levels were measured by tunnelling in Mo and W dichalcogenides on substrates, while these sheets are free, and are themselves uncertain by 0.1 to 0.35 eV. With spin–orbit shifts added, HSE06's one-electron levels missed 21 measured depths by 0.30 eV on average (14% of the gap, against a mark of 10%), mostly by being shallower, and ordered 87% of clearly different pairs rightly. Its charge transition levels missed 12 by 0.29 eV (15%), the screened hybrid's by 0.27 (14%), and both ordered only 55% rightly. HSE06 had the measured type of doping in 24 of 26 cases, and the site, shape or spin in 10 of 14, some of them measured on thicker crystals, and two hosts' ionisation energies missed by 3% on average. Before doubtful measurements were set aside those were 25 of 29, 10 of 15 and, for three hosts, 6%. No formation energy was checked against a measurement. In r²SCAN+rVV10, and mostly in Mo and W dichalcogenides, a cell about twice as large moved formation energies and levels by 0.02 eV on average (under 1% of the mean energy or gap), though a shallow carrier's can move by 0.2. In that functional VASP repeated 49 formation energies to 0.02 eV on average (0.7% of their mean size), and 99 levels to under 0.01 eV (0.3% of the gap). In 59 cases from across this kind, a search with three times the starts found an HSE06 state that was over 0.1 eV lower (4% of a typical gap) at 10 of 195 charges, by up to 0.85 eV, though at none in a Mo or W dichalcogenide.", "definitions": "A defect counts as named while its guests stay near their sites and no other atom leaves its own by most of a bond. Other defects of the same atoms, such as swaps, weren't searched in full. Charge transition levels are thermodynamic, between the lowest shapes and spins found at each charge, and include the weakly screened energy of charging a sheet in vacuum. Of the band gaps, only the screened hybrid's and G₀W₀'s have that energy too, so a level just beyond another method's edge (a negative depth) can be inside a free sheet's gap. The screened hybrid's depths can be a few tenths of an eV too large, as its gap is mostly wider than G₀W₀'s and lacks spin–orbit coupling. A substrate or a dielectric would narrow the gap, and make donors and acceptors shallower. A carrier spreads over the cell if its mean weight on the outer half of the atoms is over 60% of that on all. A charge that is only such a carrier isn't counted, and a method that doesn't hold a charge has no value for its levels. A defect that is positive at mid-gap acts as a donor, and one that is negative as an acceptor, while a neutral one may still be a deep trap. There two charges are given where a level lies within 0.1 eV, and a neutral defect's spread carrier counts as given up. The screening length is 2π times the in-plane polarisability. One-electron levels are Kohn–Sham eigenvalues above that method's valence band, aligned by the far atoms with no charge correction. They're among the ten bands on either side of the last filled one, less those that spread over the cell. Without spin or spin–orbit coupling each holds two electrons. HSE06's solid reservoirs have r²SCAN+rVV10's cells, which are scaled to its own minimum unless they hold layers, chains or molecules. In a limit that is rich in one of the host's elements, the monolayer sets the other's, and no further compound is considered. A method in which the monolayer is unstable against its elements has no such limits. Heights count from the bent sheet, and nearest atoms are in Å from the defect's middle, with z along the normal. Moments are Hirshfeld's. A small v is a vacancy.", "notes": ["The functionals differ over magnetic metals, and HSE06 suits them least, so formation energies from metallic Cr are less sure, though the levels don't rest on that. In HSE06, r²SCAN+rVV10 and rev-vdW-DF2 that metal has 3.2, 2.4 and 0.7 μB, and a cohesion of 2.8, 3.7 and 4.3 eV an atom.", "In HSE06 and r²SCAN+rVV10 neutral Cr_i is metastable, since the same atoms are lower as another defect, which is described at the end. No barrier between them was calculated, and no other neutral value is of that form.", "Cr_i(+1) has opposed moments in HSE06, which favours them, so it may be a broken-symmetry stand-in for the true spin state. Its largest moment is 2.1 μB there, and 1.3 in r²SCAN+rVV10.", "Cr_i(+1) ended with other moments in rev-vdW-DF2 than it started with.", "Cr_i(0) has opposed moments in HSE06, which favours them, so it may be a broken-symmetry stand-in for the true spin state. Its largest moment is 2.1 μB there, and 1.2 in r²SCAN+rVV10.", "Cr_i(0) ended with other moments in rev-vdW-DF2 than it started with.", "Cr_i(-1) has opposed moments in HSE06, which favours them, so it may be a broken-symmetry stand-in for the true spin state. Its largest moment is 2.2 μB there, and 1.4 in r²SCAN+rVV10.", "In HSE06 the level to the charge +2 lies well inside the valence band, and isn't listed.", "In r²SCAN+rVV10 the level to the charge -2 lies well inside the conduction band, and isn't listed."], "host_values": {"lattice_constants_Å": {"HSE06": [3.15], "r²SCAN+rVV10": [3.172], "rev-vdW-DF2": [3.17]}, "bonds_in_HSE06_Å": {"Mo–S": [2.39]}, "band_gap_eV": {"HSE06": 2.22, "screened hybrid": 2.75, "r²SCAN+rVV10": 1.77, "rev-vdW-DF2": 1.73, "r²SCAN+rVV10 with spin–orbit coupling": 1.73, "G₀W₀ from r²SCAN, on HSE06's structure": 2.49}, "valence_band_from_the_vacuum_eV": {"HSE06": -6.38, "screened hybrid": -6.66, "r²SCAN+rVV10": -6.16, "rev-vdW-DF2": -6.16, "r²SCAN+rVV10 with spin–orbit coupling": -6.12}, "static_screening_length_in_r²SCAN+rVV10_Å": 42.2, "formation_energy_eV_per_formula_unit": {"HSE06": -2.92, "r²SCAN+rVV10": -2.78, "rev-vdW-DF2": -2.68}}, "formation_energy_when_neutral_eV": {"caution": "Some of these results are doubtful; see the notes after them.", "from bcc Cr": {"HSE06": 4.48, "r²SCAN+rVV10": 3.96, "rev-vdW-DF2": 3.73}, "notes_on_the_results": {"caution": ["At the charge 0 the same atoms were 2.5 eV lower as another defect, in HSE06, which isn't counted."]}}, "energy_released_as_the_free_neutral_atom_joins_the_sheet_eV": {"HSE06": -1.68, "r²SCAN+rVV10": -0.21, "rev-vdW-DF2": 0.61}, "charge_with_the_Fermi_level_at_mid_gap": {"HSE06": "0", "screened hybrid": "0", "r²SCAN+rVV10": "0", "rev-vdW-DF2": "0"}, "charges_stable_within_the_gap": {"HSE06": [1, 0, -1], "screened hybrid": [1, 0, -1]}, "charge_transition_levels": [{"transition": "(+1/0)", "caution": "Some of these results are doubtful; see the notes after them.", "from_the_vacuum_eV": {"HSE06": -5.9, "screened hybrid": -5.92, "r²SCAN+rVV10": -5.9, "rev-vdW-DF2": -5.97, "r²SCAN+rVV10 with spin–orbit coupling": -5.89}, "above_the_valence_band_eV": {"HSE06": 0.48, "screened hybrid": 0.74, "r²SCAN+rVV10": 0.26, "rev-vdW-DF2": 0.19, "r²SCAN+rVV10 with spin–orbit coupling": 0.23}, "below_the_conduction_band_eV": {"HSE06": 1.75, "screened hybrid": 2.01, "r²SCAN+rVV10": 1.5, "rev-vdW-DF2": 1.54, "r²SCAN+rVV10 with spin–orbit coupling": 1.5}, "notes_on_the_results": {"caution": ["At the charge +1 the same atoms were 2.3 eV lower as another defect, in r²SCAN+rVV10's rough search, which isn't counted. At the charge 0 the same atoms were 2.5 eV lower as another defect, in HSE06, which isn't counted."]}}, {"transition": "(0/-1)", "caution": "Some of these results are doubtful; see the notes after them.", "from_the_vacuum_eV": {"HSE06": -4.52, "screened hybrid": -4.47, "r²SCAN+rVV10": -4.51, "rev-vdW-DF2": -4.43, "r²SCAN+rVV10 with spin–orbit coupling": -4.51}, "above_the_valence_band_eV": {"HSE06": 1.86, "screened hybrid": 2.19, "r²SCAN+rVV10": 1.65, "rev-vdW-DF2": 1.73, "r²SCAN+rVV10 with spin–orbit coupling": 1.61}, "below_the_conduction_band_eV": {"HSE06": 0.37, "screened hybrid": 0.57, "r²SCAN+rVV10": 0.12, "rev-vdW-DF2": 0.0, "r²SCAN+rVV10 with spin–orbit coupling": 0.12}, "notes_on_the_results": {"caution": ["At the charge 0 the same atoms were 2.5 eV lower as another defect, in HSE06, which isn't counted. At the charge -1 the same atoms were 0.7 eV lower as another defect, in r²SCAN+rVV10's rough search, which isn't counted."]}}], "agreement_of_the_methods": "HSE06, r²SCAN+rVV10 and rev-vdW-DF2 agree on the sign of the formation energy from the elements, and span 0.75 eV, or 17% of the largest. HSE06, screened hybrid, r²SCAN+rVV10 and rev-vdW-DF2 agree on its charge at mid-gap. From the vacuum, the 4 functionals' (+1/0) levels span 0.07 eV, or 3% of HSE06's gap. From the vacuum, the 4 functionals' (0/-1) levels span 0.09 eV, or 4% of HSE06's gap.", "states": [{"charge": 1, "method": "HSE06", "net_spin_μB": 1, "structure": "One Mo lies 1.17 Å along the normal from a site of Mo, with 1 Cr at 2.20 Å, 3 S at 2.27 Å and 6 Mo at 3.42 Å. From it, that site's other neighbours are 3 S at 3.53 Å. One Cr lies 1.03 Å along the normal from a site of Mo, with 3 S at 2.19 Å and 7 Mo at 2.20 and 3.37 (×6) Å.", "largest_moments_μB": ["Cr -2.13", "Mo 1.44", "Mo 0.21", "Mo 0.21", "Mo 0.21", "Mo 0.21", "Mo 0.21"], "Bader_charges_e": ["Mo +0.96", "Cr +0.99"], "one_electron_levels_in_the_gap_eV": {"HSE06": ["0.27: up, filled, 59% on Mo, 39% on S", "1.03: down, empty, 58% on Mo, 38% on S", "1.73 (×2): down, empty, 55% on Mo, 28% on S, 17% on Cr"], "r²SCAN+rVV10 with spin–orbit coupling": ["0.25: filled", "0.61: empty", "1.13 (×2): empty", "1.58 (×2): empty"]}, "charge_correction_eV": 0.78, "nearest_atoms": ["Mo 0.00 0.00 -1.21", "Cr 0.00 0.00 0.99", "S 0.00 2.09 1.64", "S 1.81 -1.04 1.64", "S -1.81 -1.04 1.64", "S 0.00 2.19 -1.79", "S 1.90 -1.10 -1.79", "S -1.90 -1.10 -1.79", "Mo -1.59 2.79 -0.04", "Mo 1.62 -2.77 -0.04", "Mo 3.21 -0.02 -0.04", "Mo 1.59 2.79 -0.04", "Mo -3.21 -0.02 -0.04", "Mo -1.62 -2.77 -0.04", "S 3.15 1.82 1.50", "S -3.15 1.82 1.50", "S 0.00 -3.64 1.50", "S 3.18 1.83 -1.56", "S -3.18 1.83 -1.56", "S 0.00 -3.67 -1.56"], "next_states_found": [{"higher_by_eV": {"HSE06": 0.54}, "net_spin_μB": 1, "structure": "One Cr lies in the sheet's middle plane, in a hollow, with 3 Mo at 2.25 Å and 6 S at 2.34 (×4) and 2.35 (×2) Å."}, {"higher_by_eV": {"HSE06": 0.61}, "net_spin_μB": 3, "structure": "One Mo lies 1.18 Å along the normal from a site of Mo, with 3 S at 2.25 Å, 1 Cr at 2.26 Å and 6 Mo at 3.41 (×4) and 3.44 (×2) Å. From it, that site's other neighbours are 3 S at 3.51 and 3.58 (×2) Å. One Cr lies 1.07 Å along the normal and 0.07 Å sideways from a site of Mo, with 3 S at 2.17 (×2) and 2.20 Å and 7 Mo at 2.26, 3.32 (×2), 3.38 (×2) and 3.46 (×2) Å. Its moments are opposed (a broken-symmetry state), so this isn't a true gap between multiplets."}]}, {"charge": 0, "method": "HSE06", "net_spin_μB": 0, "structure": "One Mo lies 1.21 Å along the normal from a site of Mo, with 1 Cr at 2.21 Å, 3 S at 2.27 Å and 6 Mo at 3.42 Å. From it, that site's other neighbours are 3 S at 3.58 Å. One Cr lies 1.00 Å along the normal from a site of Mo, with 3 S at 2.18 Å and 7 Mo at 2.21 and 3.35 (×6) Å.", "largest_moments_μB": ["Cr 2.08", "Mo -1.47", "Mo -0.06", "Mo -0.06", "Mo -0.06", "Mo -0.06", "Mo -0.06"], "Bader_charges_e": ["Mo +0.99", "Cr +1.01"], "one_electron_levels_in_the_gap_eV": {"HSE06": ["0.64: up, filled, 57% on Mo, 38% on S, 5% on Cr", "1.92 (×2): up, empty, 54% on Mo, 28% on S, 17% on Cr", "0.20 (×2): down, filled, 72% on Mo, 27% on S", "0.55: down, filled, 59% on Mo, 38% on S"], "r²SCAN+rVV10 with spin–orbit coupling": ["0.13: filled", "0.21: filled", "0.52: filled", "0.57: filled", "1.34 (×2): empty"]}, "nearest_atoms": ["Mo 0.00 0.00 -1.26", "Cr 0.00 0.00 0.95", "S 0.00 2.06 1.66", "S 1.79 -1.03 1.66", "S -1.79 -1.03 1.66", "S 0.00 2.19 -1.83", "S 1.90 -1.10 -1.83", "S -1.90 -1.10 -1.83", "Mo 1.61 -2.76 -0.05", "Mo 1.59 2.78 -0.05", "Mo -3.20 -0.01 -0.05", "Mo -1.61 -2.76 -0.05", "Mo -1.59 2.78 -0.05", "Mo 3.20 -0.01 -0.05", "S 3.15 1.82 1.49", "S -3.15 1.82 1.49", "S 0.00 -3.63 1.49", "S 3.17 1.83 -1.57", "S -3.17 1.83 -1.57", "S 0.00 -3.67 -1.57"], "next_states_found": [{"higher_by_eV": {"HSE06": 0.41}, "net_spin_μB": 0, "structure": "One Cr lies 1.04 Å from the sheet's middle plane, in line with a site of Mo along the normal, with 7 Mo at 1.99 and 3.35 (×6) Å and 3 S at 2.17 Å. Of the host's atoms, these have drawn apart: Mo–S from 2.39 to 3.39 Å (×3)."}]}, {"charge": -1, "method": "HSE06", "net_spin_μB": 1, "structure": "One Cr lies 1.25 Å from the sheet's middle plane, in line with a site of Mo along the normal, with 5 Mo at 2.15, 3.25 (×2), 3.45 and 3.47 Å and 3 S at 2.19 (×2) and 2.23 Å. Of the host's atoms, these have drawn apart: Mo–S from 2.39 to 3.33 Å, Mo–S from 2.39 to 3.48 Å and Mo–S from 2.39 to 3.49 Å.", "largest_moments_μB": ["Cr 2.18", "Mo -1.08", "Mo -0.07", "Mo 0.07", "Mo -0.07", "Mo 0.07"], "Bader_charges_e": ["Cr +0.98"], "one_electron_levels_in_the_gap_eV": {"HSE06": ["0.11: up, filled, 63% on Mo, 25% on S, 12% on Cr", "0.82: up, filled, 59% on Mo, 38% on S", "1.03: up, filled, 53% on Mo, 28% on S, 19% on Cr", "0.43: down, filled, 70% on Mo, 27% on S", "0.50: down, filled, 68% on Mo, 27% on S, 5% on Cr", "0.83: down, filled, 59% on Mo, 38% on S"], "r²SCAN+rVV10 with spin–orbit coupling": ["0.13: filled", "0.26: filled", "0.44: filled", "0.52: filled", "0.77 (×2): filled", "1.17: filled"]}, "charge_correction_eV": 0.75, "nearest_atoms": ["Cr 0.00 0.00 1.17", "Mo 0.00 0.14 -0.97", "S 1.93 -0.86 1.76", "S -1.93 -0.85 1.75", "S -0.01 2.18 1.65", "Mo 1.65 -2.55 0.02", "Mo -1.66 -2.55 0.02", "S -0.01 -3.40 1.54", "Mo 3.24 0.18 -0.01", "Mo -3.25 0.19 -0.02", "Mo 1.60 2.96 -0.02", "S 1.88 -0.88 -1.73", "S -1.89 -0.88 -1.73", "Mo -1.61 2.96 -0.02", "S -0.01 2.28 -1.72"]}], "lowest_neutral_shapes_of_the_search": [{"method": "r²SCAN+rVV10, roughly, in the small cell", "above_the_lowest_eV": 0.0, "net_spin_μB": 0, "structure": "One Mo lies 1.12 Å along the normal from a site of Mo, with 1 Cr at 2.11 Å, 3 S at 2.27 Å and 6 Mo at 3.40 Å. From it, that site's other neighbours are 3 S at 3.50 Å. One Cr lies 0.99 Å along the normal from a site of Mo, with 7 Mo at 2.11 and 3.36 (×6) Å and 3 S at 2.17 Å."}, {"method": "r²SCAN+rVV10, roughly, in the small cell", "above_the_lowest_eV": 1.06, "net_spin_μB": 2, "structure": "One Mo lies 0.69 Å along the normal and 0.92 Å sideways from a site of Mo, with 1 Cr at 2.29 Å, 6 S at 2.29 (×2), 2.53, 2.66 (×2) and 2.87 Å and 4 Mo at 2.67 (×2) and 3.45 (×2) Å. From it, that site's other neighbours are 1 S at 4.39 Å. One Cr lies 0.96 Å along the normal and 0.58 Å sideways from a site of Mo, with 4 S at 2.15 and 2.27 (×3) Å and 5 Mo at 2.29, 2.85 (×2) and 3.45 (×2) Å. The sheet bends by 0.2 Å across the cell."}, {"method": "r²SCAN+rVV10, roughly, in the small cell", "above_the_lowest_eV": 1.13, "net_spin_μB": 2, "structure": "One Cr lies in the sheet's middle plane, in a hollow, with 3 Mo at 2.25 (×2) and 2.27 Å and 6 S at 2.34 (×4) and 2.37 (×2) Å."}, {"method": "r²SCAN+rVV10, roughly, in the small cell", "above_the_lowest_eV": 1.96, "net_spin_μB": 2, "structure": "One Mo lies in the sheet's middle plane, in a hollow, with 1 Cr at 2.28 Å, 6 S at 2.37 (×2), 2.44 (×2) and 2.52 (×2) Å and 3 Mo at 2.40, 2.42 and 3.47 Å. One Cr lies 0.87 Å sideways from a site of Mo, with 4 S at 2.19 (×2) and 2.45 (×2) Å and 4 Mo at 2.28, 2.52, 2.78 and 2.97 Å. From it, that site's other neighbours are 2 S at 3.32 Å. Of the host's atoms, these have drawn together: Mo–Mo from 3.17 to 2.82 Å (×2)."}], "the_same_neutral_atoms_as_another_defect": {"lower_by_eV": {"HSE06": 2.47, "r²SCAN+rVV10": 1.6}, "method": "HSE06", "net_spin_μB": 6, "structure": "One Cr lies 1.65 Å beyond the sheet's outer plane of atoms, in line with a site of Mo along the normal, with 3 S at 2.47 Å and 1 Mo at 3.19 Å."}, "run_times": ["r²SCAN+rVV10 single point in our DFT code (48 atoms): 16 s on 4 vCPUs (AMD EPYC).", "r²SCAN+rVV10 rough relaxations of the search, up to eight in turn, in our DFT code, 19 runs (49 atoms): 93 to 3,051 s each on 4 vCPUs (AMD EPYC, Intel Xeon).", "relaxations with a learned potential, and not DFT (49 atoms): 20 s on one shared H100.", "relaxations with the learned potential PET-MAD, and not DFT (49 atoms): 123 s on 16 vCPUs (AMD EPYC).", "r²SCAN+rVV10 single point in our DFT code, 6 runs (108 to 109 atoms): 25 to 191 s each on 16 vCPUs (AMD EPYC, Intel Xeon).", "r²SCAN+rVV10 relaxation in our DFT code, 12 runs (109 atoms): 56 to 291 s each on 16 vCPUs (AMD EPYC, Intel Xeon).", "HSE06 single point in our DFT code (108 atoms): 13 s on one H200.", "HSE06 relaxation in our DFT code, 7 runs (109 atoms): 11 to 34 s each on one H200.", "HSE06 relaxation in our DFT code, 7 runs (109 atoms): 213 to 1,556 s each on 16 vCPUs (AMD EPYC, Intel Xeon).", "r²SCAN+rVV10 search for a lower electronic state in our DFT code, 5 runs (109 atoms): 165 to 605 s each on 16 vCPUs (AMD EPYC, Intel Xeon).", "HSE06 search for a lower electronic state in our DFT code, 5 runs (109 atoms): 34 to 50 s each on one H200.", "HSE06 search for a lower electronic state in our DFT code (109 atoms): 1,025 s on 32 vCPUs (Intel Xeon).", "screened hybrid single point in our DFT code (108 atoms): 22 s on one H200.", "screened hybrid single point with a search for a lower electronic state in our DFT code, 4 runs (109 atoms): 27 to 88 s each on one H200.", "rev-vdW-DF2 single point in our DFT code (108 atoms): 21 s on 16 vCPUs (AMD EPYC).", "rev-vdW-DF2 relaxation with a search for a lower electronic state in our DFT code, 4 runs (109 atoms): 54 to 460 s each on 16 vCPUs (AMD EPYC, Intel Xeon).", "r²SCAN+rVV10 spin–orbit single point in our DFT code (108 atoms): 10 s on one H200.", "r²SCAN+rVV10 spin–orbit single point with a search for a lower electronic state in our DFT code, 4 runs (109 atoms): 15 to 28 s each on one H200."]}